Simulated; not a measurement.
{"formula": "Lu3U2O10", "space_group": "C2/m", "property": "band gap", "method": {"name": "HSE06, without phonons or spin–orbit coupling", "program": "dft", "known_error": "We have no test on such magnets, and in our tests on four magnetic dioxides of actinides HSE06 missed the measured gap by 0.3 eV on average."}, "notes": ["The least direct gap is taken within one spin.", "Spin–orbit coupling, which is left out, splits a partly filled f shell, and may change this gap markedly.", "Coordinates of k are in the reciprocal axes of the conventional cell.", "The remaining notes are on the crystal's structure and ground state.", "The ground state's moments on uranium are the spins alone, without the orbital moments that spin–orbit coupling brings. The real moments on uranium, and their order, may be quite different, or they may vanish.", "r²SCAN+U can choose the wrong magnetic order, or give one to a crystal that really has none."], "caution": "Some of these results are doubtful; see the notes after them.", "structure": {"cell": {"a": 11.578, "b": 5.27, "c": 8.234, "beta": 133.35}, "sites": [["Lu", "2a", 0, 0, 0], ["Lu", "4i", 0.3964, 0, 0.596], ["U", "4i", 0.1987, 0, 0.795], ["O", "4h", 0, 0.2386, 0.5], ["O", "8j", 0.1031, 0.2499, 0.8942], ["O", "8j", 0.2026, 0.2547, 0.2933]], "relaxed_in": "r²SCAN+U (U = 1 eV on uranium)", "starting_structure": "a guess, made by putting other elements into another crystal's structure, and relaxing or resizing it with learned potentials"}, "values": {"band_gap_eV": 1.61, "gap_type": "indirect", "valence_top_at": "zone-boundary point k = (0.5, 0.5, −0.5)", "conduction_bottom_at": "zone-boundary point k = (1, 0, 0)", "least_direct_gap_eV": 1.76, "least_direct_gap_at": "zone-boundary point k = (0.5, 0.5, −0.5)", "band_gap_with_spin_orbit_eV": null, "sizes_of_the_largest_moments_within_atomic_spheres_μB": {"U": 0.83}}, "ground_state": {"method": "r²SCAN+U", "program": "dft", "energy_above_hull_meV_per_atom": 18, "band_gap_eV": 0.37, "band_gap_with_spin_orbit_eV": 0.3, "magnetic_order": "ferromagnetic", "kind_of_order_is_decided_in_this_method": false}, "notes_on_the_results": {"notes": ["Both edges belong to the majority spin.", "HSE06's state is the lower of two that were found with the d or f orbitals filled differently, by 7 meV per atom.", "HSE06 with spin–orbit coupling isn't set up here for magnets. The change that the coupling makes in r²SCAN+U would leave a gap of 1.54 eV, but what it does to this partly filled shell there needn't hold in HSE06.", "The remaining notes are on the crystal's structure and ground state.", "The magnetic order is undecided, since the lowest states are too close to rank with confidence."]}, "run_times": {"this_property": ["HSE06 single point with band energies, 2 runs (15 atoms, 45 k-points, bands at 5 k-points, spin-polarised): 6.8 to 8.2 min each on 16 vCPUs.", "PBEsol+U single point, 2 runs (15 atoms, 18 k-points, spin-polarised): 37 to 45 s each on 4 vCPUs (Intel Xeon).", "PBEsol+U search for the lowest filling of the orbitals (15 atoms, 18 k-points, spin-polarised, light settings): 3.8 min on 4 vCPUs (AMD EPYC).", "Together these used 4.3 vCPU-hours."]}}